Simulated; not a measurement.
{"formula": "FeMoCl6", "space_group": "P-31c", "property": "effective masses", "method": {"name": "r²SCAN+U+rVV10 without spin–orbit coupling or phonons, as the bare bands' conductivity masses, averaged over each edge's carriers at 300 K", "program": "The DFT code and BoltzTraP2 26.3.1"}, "notes": ["A carrier's mass is the harmonic mean over directions.", "The distance to the next band is the least at one k-point, among the states within 0.1 eV of the edge.", "The moments are held in their order, which a real crystal may have lost at 300 K. Another order, even of nearly the same energy, can halve or double a heavy mass.", "Values are capped at 50 mₑ. A heavier mass is only rough, and the interpolation's noise can make it far too light.", "These masses can depend strongly on the U, and with the same U two codes differed by a quarter in one of our tests. Real carriers in such a crystal may hop as small polarons, which are left out.", "Coordinates of k are in the reciprocal axes of the conventional cell.", "The remaining notes are on the crystal's structure and ground state.", "r²SCAN+U+rVV10 can choose the wrong magnetic order, or give one to a crystal that really has none."], "caution": "Some of these results are doubtful; see the notes after them.", "structure": {"cell": {"a": 6.159, "c": 11.587}, "sites": [["Fe", "2a", 0, 0, 0.25], ["Mo", "2c", "1/3", "2/3", 0.25], ["Cl", "12i", 0.0123, 0.3251, 0.1314]], "relaxed_in": "r²SCAN+U+rVV10 (U = 2.5 eV on Fe and 2.7 eV on Mo)", "starting_structure": "a calculated one from the Open Quantum Materials Database"}, "values": {"electron_mass_mₑ": "over 50", "electron_masses_by_direction_mₑ": {"in the ab plane": "over 50", "along c": "over 50"}, "electron_density_of_states_mass_mₑ": 28, "effective_density_of_conduction_states_at_300_K_per_cm3": 3.7e+21, "conduction_bottom_at": "near k = (0.65, −0.33, 0.39)", "distance_to_the_next_conduction_band_of_its_spin_eV": 0.0, "hole_mass_mₑ": 14, "hole_masses_by_direction_mₑ": {"in the ab plane": 10, "along c": "over 50"}, "hole_density_of_states_mass_mₑ": 15, "effective_density_of_valence_states_at_300_K_per_cm3": 1.4e+21, "valence_top_at": "M", "distance_to_the_next_valence_band_of_its_spin_eV": 0.04}, "ground_state": {"method": "r²SCAN+U+rVV10", "program": "dft", "energy_above_hull_meV_per_atom": 0, "magnetic_order": "antiferromagnetic", "kind_of_order_is_decided_in_this_method": false}, "notes_on_the_results": {"notes": ["Electrons, whose edge lies at a point near k = (0.65, −0.33, 0.39): 54 mₑ in the ab plane and 2300 along c, with a harmonic mean of 80. Their density-of-states mass, with all bands and valleys, is 27.8 mₑ. At the edge's own wavevector, the next band of its spin lies 0.05 eV higher. Among the states within 0.1 eV of the edge, that vertical distance falls to zero.", "Holes, whose edge lies at M: 10.1 mₑ in the ab plane and 66 along c, with a harmonic mean of 14.1. Their density-of-states mass, with all bands and valleys, is 14.7 mₑ. At the edge's own wavevector, the next band of its spin lies 0.15 eV lower. Among the states within 0.1 eV of the edge, that vertical distance falls to about 0.04 eV.", "HSE06 puts the conduction bottom at Γ, so the electrons' masses may differ from these.", "The interpolation failed our checks on a uniform k-mesh of 196 points, so these masses are from one of 500, with any finer points near the band edges.", "The remaining notes are on the crystal's structure and ground state.", "The magnetic order is undecided, since the lowest states are too close to rank with confidence.", "The gap depends on the order: in r²SCAN+U+rVV10 and on the same k-points, another state, with a net moment of 2.0 μB per formula unit, has a gap that is 0.12 eV narrower.", "The gap in r²SCAN+U+rVV10 may be too narrow, but a U on Mo or W can also open a gap in a crystal that is really a metal."], "on_the_method": {"known_error": "We have no test on magnets or on bands as narrow as its electrons' and holes', whose masses depend strongly on the functional and the U, and whose real carriers often hop as small polarons."}}, "run_times": {"this_property": ["r²SCAN+U+rVV10 single point with band energies, 10 runs (16 atoms, 144 k-points, spin-polarised): from 14 s (bands at 1 k-point) to 4.0 min (bands at 320 k-points) on 16 vCPUs, summing to 11 min.", "BoltzTraP2, band interpolation and Boltzmann transport, 2 runs (16 atoms, 16 bands): 4 s (31 irreducible k-points) and 5 s (336 irreducible k-points) on 4 vCPUs (AMD EPYC).", "Together these used 2.9 vCPU-hours."]}}